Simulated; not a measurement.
{"formula": "Tb7NiI12", "space_group": "R-3", "property": "magnetic ground state among collinear orders", "method": {"name": "r²SCAN+rVV10", "program": "our DFT code", "known_error": "On insulators without a U in our tests, it told rightly whether a magnet has a net moment or is an antiferromagnet in 124 of 135, missed measured ordered moments by 0.4 μB on average, and gave an order to 9 of 22 that really have none. Its competing phases and elements may have used any of our builds. Put on one zero, their energies agreed within 0.13 meV per atom in nine of ten, but about one magnetic run in fifty ended in another state."}, "notes": ["The moments are spins alone, and a site's is that within a sphere whose radius is about 0.4 of its atom's shortest bond.", "A label such as Tb1 counts that element's sites, in the structure's order.", "Tb is calculated as trivalent, with its 4f electrons held in the core, so their moment and levels are left out. Its PAW file is pslibrary's, regenerated with an added f projector that was set by agreement with VASP.", "The ground state leaves out spin–orbit coupling, which may narrow or close its gap."], "caution": "Some of these results are doubtful; see the notes after them.", "structure": {"cell": {"a": 15.399, "c": 10.468}, "sites": [["Tb", "3a", 0, 0, 0], ["Tb", "18f", 0.0435, 0.1563, 0.3552], ["Ni", "3b", 0, 0, 0.5], ["I", "18f", 0.0181, 0.5864, 0.1618], ["I", "18f", 0.0525, 0.1869, 0.8409]], "relaxed_in": "r²SCAN+rVV10", "starting_structure": "a calculated one from the Materials Project"}, "values": {"magnetic_order_without_4f_moments": "antiferromagnetic", "kind_of_order_is_decided_in_this_method": false, "net_moment_without_4f_moments_μB_per_formula_unit": 0.0, "site_moments_without_4f_moments_μB": {"Tb1": [0.22, -0.22], "Ni": [0.06, -0.06]}, "list_of_orders": [{"order": "the ground state's order (spins opposed in 2/3 of the Tb1–Tb1 pairs at 9.55 Å)", "energy_meV_per_magnetic_atom": -1.5}, {"order": "spins opposed in all of the Tb1–Tb1 pairs at 9.55 Å", "energy_meV_per_magnetic_atom": -1.0}, {"order": "spins opposed in 1/3 of the Tb1–Tb1 pairs at 9.55 Å", "energy_meV_per_magnetic_atom": -0.7}, {"order": "parallel spins", "energy_meV_per_magnetic_atom": 0}]}, "ground_state": {"method": "r²SCAN+rVV10", "program": "our DFT code", "energy_above_hull_meV_per_atom": 0}, "notes_on_the_results": {"notes": ["By their coarse meshes of k-points, the list's energies can be several meV off.", "Its only moments lie outside the 4f shells of Tb. The real crystal's order would be set by the 4f moments, which are left out.", "The magnetic order is undecided, since the lowest states are too close to rank with confidence. One of them has a net moment of 1.0 μB per formula unit, and the values are for another. Spins are opposed in 2/3 of the Tb1–Tb1 pairs at 9.55 Å and in none at 10.47 Å. The spins form alternating (110) layers, 7.7 Å apart. With its spins parallel, the net moment is 0.98 μB per formula unit, which counts the spin outside the spheres too. The spins lie 9.6 Å or more apart and hardly couple, so they would be paramagnetic at all but the lowest temperatures.", "This is the lowest state found from nine collinear starts. The list's distances and energies, per magnetic atom, are from rougher runs with fewer k-points, on the structure relaxed from parallel spins. With the full k-points, and relaxed only where that promised a gain, this state lies 1.9 meV per magnetic atom below parallel spins. Relaxing this order promised next to no gain, so its structure is the one to which the parallel start relaxed. The list leaves out the state without moments, which lies at +59. The atoms that count as magnetic here are 1/7 of the Tb.", "A further run with spin–orbit coupling gave no result, since in it the electrons did not reach self-consistency.", "In r²SCAN+rVV10, a gap as narrow as this crystal's is often half the real one, or less."]}}